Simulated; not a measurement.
{"formula": "CoTiWO6", "space_group": "P-31c", "property": "effective masses", "method": {"name": "r²SCAN+U without spin–orbit coupling or phonons, as the bare bands' conductivity masses, averaged over each edge's carriers at 300 K", "program": "The DFT code and BoltzTraP2 26.3.1"}, "notes": ["A carrier's mass is the harmonic mean over directions.", "The distance to the next band is the least at one k-point, among the states within 0.1 eV of the edge.", "Spin–orbit coupling on its heavy atoms can change the masses markedly.", "The moments are held in their order, which a real crystal may have lost at 300 K. Another order, even of nearly the same energy, can halve or double a heavy mass.", "These masses can depend strongly on the U, and with the same U two codes differed by a quarter in one of our tests. Real carriers in such a crystal may hop as small polarons, which are left out.", "The remaining notes are on the crystal's structure and ground state.", "In our tests on oxides, the gap in r²SCAN with a U missed measured ones by 0.5 eV on average, and was about as often too wide as too narrow.", "r²SCAN+U can choose the wrong magnetic order, or give one to a crystal that really has none."], "caution": "Some of these results are doubtful; see the notes after them.", "structure": {"cell": {"a": 5.055, "c": 8.893}, "sites": [["Co", "2b", 0, 0, 0], ["Ti", "2c", "1/3", "2/3", 0.25], ["W", "2d", "2/3", "1/3", 0.25], ["O", "12i", 0.0061, 0.3565, 0.6333]], "relaxed_in": "r²SCAN+U (U = 2.3 eV on Co, 1.4 eV on Ti and 3 eV on W)", "starting_structure": "a calculated one from the Alexandria database"}, "values": {"electron_mass_mₑ": 3.7, "electron_masses_by_direction_mₑ": {"in the ab plane": 3.4, "along c": 4.3}, "electron_density_of_states_mass_mₑ": 8.7, "effective_density_of_conduction_states_at_300_K_per_cm3": 6.4e+20, "conduction_bottom_at": "M", "distance_to_the_next_conduction_band_of_its_spin_eV": 0.02, "hole_mass_mₑ": 2.9, "hole_masses_by_direction_mₑ": {"in the ab plane": 2.0, "along c": 18}, "hole_density_of_states_mass_mₑ": 6.2, "effective_density_of_valence_states_at_300_K_per_cm3": 3.8e+20, "valence_top_at": "M", "distance_to_the_next_valence_band_of_its_spin_eV": 0.1}, "ground_state": {"method": "r²SCAN+U", "program": "dft", "energy_above_hull_meV_per_atom": 79, "magnetic_order": "antiferromagnetic"}, "notes_on_the_results": {"on_the_method": {"known_error": "We have no test on magnets or on bands as narrow as its electrons', whose masses depend strongly on the functional and the U, and whose real carriers often hop as small polarons."}}, "run_times": {"this_property": ["r²SCAN+U single point with band energies, 5 runs (18 atoms, 320 k-points, spin-polarised): from 23 s (bands at 56 k-points) to 63 s (bands at 320 k-points) on 16 vCPUs (AMD EPYC), summing to 3.3 min.", "BoltzTraP2, band interpolation and Boltzmann transport (18 atoms, 20 bands, 421 irreducible k-points): 13 s on 4 vCPUs (AMD EPYC).", "Together these used 53 vCPU-minutes."]}}